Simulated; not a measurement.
{"formula": "Au3Zn", "space_group": "Cmce", "property": "pair of antisites", "of": {"defect": "Au and Zn on each other's sites", "charge": 0}, "method": {"name": "r²SCAN supercell, relaxed in a fixed cell", "program": "dft", "known_error": "It wasn't checked against measurement; in our tests larger cells changed it by up to 0.52 eV, and may change it by more where the two atoms aren't neighbours or leave their sites."}, "notes": ["Two nearby atoms of unlike elements, from among Au and Zn, were exchanged in a supercell of 64 atoms that repeats every 10.4 Å, and all atoms were relaxed in the fixed cell.", "An element's sites are numbered in the order in which the structure lists them.", "The values leave out spin–orbit coupling."], "structure": {"cell": {"a": 16.634, "b": 5.657, "c": 5.652}, "sites": [["Au", "8d", 0.1189, 0, 0], ["Au", "8e", 0.25, 0.2514, 0.25], ["Au", "8f", 0, 0.1794, 0.3204], ["Zn", "8d", 0.3632, 0, 0]], "relaxed_in": "r²SCAN", "starting_structure": "a measured one from the Crystallography Open Database"}, "values": {"energy_to_exchange_two_nearby_atoms_eV": 0.38}, "ground_state": {"method": "r²SCAN", "program": "dft", "energy_above_hull_meV_per_atom": 0, "magnetic_order": "none"}, "notes_on_the_results": {"notes": ["The cheapest pair is Au3–Zn (2.69 Å), whose exchange takes 0.38 eV.", "The mean distance to the atoms that were nearest to each site goes from 2.86 to 2.83 Å with Zn on Au3's site (10 Au and 1 Zn, which end at 2.64 to 3.00 Å) and from 2.77 to 2.84 Å with Au on Zn's site (9 Au and 1 Zn, which end at 2.64 to 2.93 Å).", "A learned potential (PET-OMat) gave DFT its first guesses, and found no other low minimum by pushing the atoms around this pair, leaving aside any in which it goes back. Also relaxed: Au2–Zn (2.74 Å), 0.07 eV higher; Au1–Zn (2.84 Å), 0.23 eV higher. Part of that comparison is only on the relaxation's coarser k-points."]}, "run_times": {"this_property": ["The learned potential PET-OMat, relaxations of a supercell with an antisite pair (64 atoms, 3 defect positions): 31 s on 16 vCPUs (AMD EPYC).", "r²SCAN relaxation in a fixed cell, 4 runs (64 atoms, 18 k-points): from 77 s (3 steps) to 93 s (4 steps) on 16 vCPUs (AMD EPYC), summing to 5.8 min.", "r²SCAN single point, 3 runs: from 30 s (16 atoms, 576 k-points) to 6.8 min (64 atoms, 144 k-points) on 16 vCPUs (AMD EPYC), summing to 14 min.", "r²SCAN single point (16 atoms, 72 k-points): 20 s on 4 vCPUs (AMD EPYC).", "Together these used 5.5 vCPU-hours.", "Its runs, timed or not, include those on the perfect crystal."]}}